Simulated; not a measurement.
{"formula": "CaZn2", "space_group": "Imma", "property": "the bulk modulus, at the volume where the RPA's energy is least", "method": {"name": "the RPA on the bulk modulus, starting from the crystal as relaxed in r²SCAN", "program": "our DFT code", "by_quantity": ["bulk modulus: RPA"], "in_general": "Exact exchange plus correlation in the random-phase approximation (RPA), on r²SCAN's orbitals (usually PBEsol's with Na), at five volumes, without vibrations. The ground state's method gives the curve's shape. Against measurements listed by Goldzak et al. (2022) and Levämäki et al. (2014), it missed on average by 2% for seven simple insulators, 4% for ten nonmagnetic transition metals and 7% for five soft metals. r²SCAN missed by 3, 8 and 6%. VASP gives the exchange and correlation energies, or our DFT code for a soft metal, and the other repeats them only in a separate check. Our own scripts choose the cells, combine and extrapolate the runs, and fit the curve.", "caveats": ["The error is judged from the energies' scatter and their changes with the settings, and from the error of the volume, on which a modulus depends steeply. It leaves out the RPA's own error."]}, "notes": ["The error is judged from the energies' scatter and their changes with the settings, and from the error of the volume, on which a modulus depends steeply. It leaves out the RPA's own error. The calculations went as far as 125 k-points, with reduced cutoffs on the finest mesh."], "structure": {"cell": {"a": 4.536, "b": 7.329, "c": 7.44}, "sites": [["Ca", "4e", 0, 0.25, 0.0516], ["Zn", "8h", 0, 0.0636, 0.6636]], "relaxed_in": "r²SCAN", "starting_structure": "a calculated one from the Materials Project"}, "values": {"bulk_modulus_by_the_RPA_in_GPa": 47}, "notes_on_the_results": {"notes": ["Our DFT code calculated the energy by the RPA, with exact exchange, on r²SCAN's orbitals, at 16.87, 18.65, 20.61, 22.78 and 25.17 Å³ per atom. The cell's shape changes as it does under a slight pressure in r²SCAN. At each volume, r²SCAN relaxed the atoms.", "Bulk modulus by the RPA: 47 ± 3 GPa, at zero pressure and without vibrations. That is at 20.98 Å³ per atom, where its energy is least.", "From the same cells r²SCAN gives 50 GPa, at its own 20.61 Å³ per atom, and 46 at the RPA's volume. The two methods' own moduli differ by no more than the error, so this doesn't settle which is the larger.", "At those volumes the RPA's energy lies 173, 46, 0, 18 and 85 meV per atom above the lowest of them, and r²SCAN's figures are 151, 35, 0, 29 and 107.", "r²SCAN's curve is scaled and tilted to fit the RPA's energies, which scatter about it by 0.2 meV per atom. The symmetry is kept, so nothing here tests whether the crystal is stable."], "on_the_method": {"uncertainty_of_the_calculation": {"bulk modulus": "2.6 GPa"}}}, "run_times": {"this_calculation": ["Our DFT code, r²SCAN relaxation in a fixed cell, 8 runs (6 atoms, 768 k-points): from 8 s (3 steps) to 41 s (4 steps) on 16 vCPUs, summing to 2.8 min.", "Our DFT code, RPA@r²SCAN total energy at reduced cutoffs with its ground state, 10 runs (6 atoms, 200 eV response cutoff): from 22 min (4×4×4 k-mesh, 254 empty bands) to 3.4 h (5×5×5 k-mesh, 230 empty bands) on 32 vCPUs, summing to 14 h.", "Our DFT code, r²SCAN single point, 5 runs (6 atoms, 800 eV cutoff): from 16 s (13×13×13 k-mesh) to 32 s (15×15×15 k-mesh) on 16 vCPUs (AMD EPYC), summing to 2.0 min.", "Our DFT code, RPA@r²SCAN total energy with its ground state, 5 runs (6 atoms, 4×4×4 k-mesh, 400 eV response cutoff): from 59 min (719 empty bands) to 1.7 h (650 empty bands) on 32 vCPUs, summing to 7.5 h.", "Together these used 699 vCPU-hours."]}}